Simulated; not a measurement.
{"formula": "MgTiO3", "space_group": "R-3", "property": "how the gap and the moments change with volume and pressure", "method": {"name": "a calculation under pressure, starting from the crystal as relaxed in rev-vdW-DF2", "program": "VASP 6.6.1", "run_in": "rev-vdW-DF2", "as_run": ["VASP calculated the response to pressure, in rev-vdW-DF2."], "in_general": "The crystal is held at 2% less and more volume, or 1% if its gap is narrow, with its shape and atoms relaxed, in the ground state's own method and magnetic order. The gap is that method's own, and not a hybrid's. No slope counts where the two sides differ widely, as when another band edge or spin state takes over. Our DFT code or VASP gives each cell's forces, stress, moments and levels. Our DFT code relaxes the atoms, and our own scripts do so for VASP, whose stress they correct for its cutoff. They also choose the cells and take differences."}, "values": {"gap's_slope_with_the_logarithm_of_the_volume_in_eV": -1.63, "gap's_slope_with_pressure_in_meV_per_GPa": 9.8, "least_direct_gap's_slope_with_the_logarithm_of_the_volume_in_eV": -1.72, "growth_of_the_moments_for_1%_more_volume_in_%": null, "bulk_modulus_under_hydrostatic_pressure_in_GPa": 167}, "structure": {"cell": {"a": 5.072, "c": 13.929}, "sites": [["Mg", "6c", 0, 0, 0.145], ["Ti", "6c", 0, 0, 0.3561], ["O", "18f", 0.0174, 0.3716, 0.92]], "relaxed_in": "rev-vdW-DF2", "starting_structure": "a measured one from the Crystallography Open Database"}, "notes_on_the_results": {"notes": ["VASP calculated the response to pressure, in rev-vdW-DF2.", "Under pressure: with 2% less and more volume (steps of 0.02 in ln V), and the shape and atoms relaxed, the pressure changes by +3.47 and −3.20 GPa, which is a bulk modulus of 167 GPa. Each 1% of volume changes a by 0.28% and c by 0.45%.", "The rev-vdW-DF2 gap changes by +33 meV when squeezed and by −32 meV when stretched, so dE/d ln V is −1.63 eV and dE/dP is 9.8 meV per GPa.", "The least direct gap changes by +35 meV when squeezed and by −34 meV when stretched, so its dE/d ln V is −1.72 eV and its dE/dP is 10.3 meV per GPa."]}, "run_times": {"this_calculation": ["The learned potential PET-OMat, finite-difference Hessian to precondition DFT's relaxation, 5 runs (10 atoms): 7 to 10 s each on 4 vCPUs (AMD EPYC), summing to 42 s.", "VASP, rev-vdW-DF2 relaxation in a fixed cell, 5 runs (10 atoms, 432 k-points, 2 steps): 1.8 to 3.5 min each on 16 vCPUs, summing to 12 min.", "VASP, rev-vdW-DF2 single point with band energies, 3 runs (10 atoms, 98 k-points): from 54 s (bands at 41 k-points) to 1.7 min (bands at 45 k-points) on 16 vCPUs, summing to 3.6 min.", "Together these used 4.3 vCPU-hours."]}}